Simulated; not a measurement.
{"formula": "CePdZn", "space_group": "P-62m", "property": "magnetic moments under pressure", "method": {"name": "r²SCAN, from cells of slightly less and more volume with the shape and atoms relaxed, at 0 K", "program": "dft", "known_error": "In our tests of r²SCAN on three strongly magnetic metals, the net moment's fall with pressure was within 12% of the measured one in two of them, but three times too small in YFe₂, and in 29 crystals whose d ln m/d ln V was 1 or more, another meta-GGA found no magnetic order in half, and typically differed by a factor of two in the rest."}, "notes": ["The remaining notes are on the crystal's structure and ground state.", "A real form can lie above another if it is made at high pressure or temperature. DFT can also misrank two forms, as r²SCAN puts rutile above anatase, and hcp Co above bcc.", "r²SCAN leaves the 4f electron of trivalent Ce at the Fermi level, which can make an insulator a metal. A partly filled 4f shell has several states in r²SCAN, and a calculation can end in one that is up to 0.1 eV per atom above the lowest.", "r²SCAN can give a metal moments that are too large, or that the real one lacks, and can choose the wrong order."], "caution": "Some of these results are doubtful; see the notes after them.", "structure": {"cell": {"a": 7.375, "c": 4.006}, "sites": [["Ce", "3f", 0.4124, 0, 0], ["Pd", "1a", 0, 0, 0], ["Pd", "2d", "1/3", "2/3", 0.5], ["Zn", "3g", 0.7641, 0, 0.5]], "relaxed_in": "r²SCAN", "starting_structure": "a calculated one from the Materials Project"}, "values": {"log_moment_slope_with_log_volume": null, "hydrostatic_bulk_modulus_GPa": null}, "ground_state": {"method": "r²SCAN", "program": "dft", "energy_above_hull_meV_per_atom": 14, "magnetic_order": "antiferromagnetic", "kind_of_order_is_decided_in_this_method": false}, "notes_on_the_results": {"notes": ["Under pressure the cell's shape doesn't follow smoothly, so the numbers that follow may be far off, and don't count as results. With 2% less and more volume (steps of 0.02 in ln V), and the shape and atoms relaxed, in the same magnetic order, the pressure changes by +1.65 and −1.41 GPa, which is a bulk modulus of 76.4 GPa. Each 1% of volume changes a by 0.42% and c by 0.15%. The integral of the spin density's size, which is 0.36 μB per atom, changes by −0.93% when squeezed and by +2.73% when stretched. Those make no single slope, as where the spin state changes. The squeezed side alone gives a d ln m/d ln V of 0.46 and the stretched side 1.36, and neither counts as a result.", "Its elastic constants didn't settle whether the structure is mechanically stable, and these results are for it with its symmetry kept.", "The remaining notes are on the crystal's structure and ground state.", "The crystal lies 14 meV per atom above another structure of this formula, one from the Materials Project in space group Pnma.", "The magnetic order is undecided, since the lowest states are too close to rank with confidence."]}, "run_times": {"this_property": ["r²SCAN relaxation in a fixed cell, with its SCF unconverged, 9 runs (18 atoms, 224 k-points, spin-polarised): 8.1 to 9.9 min each on 16 vCPUs (AMD EPYC), summing to 81 min.", "r²SCAN relaxation in a fixed cell, 9 runs (18 atoms, 224 k-points, spin-polarised): from 37 min (5 steps) to 82 min (7 steps) on 32 vCPUs (AMD EPYC), summing to 7.5 h.", "Together these used 260 vCPU-hours."]}}